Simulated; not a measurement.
{"formula": "Os", "space_group": "P6_3/mmc", "property": "sound speeds, the Debye temperature, and rough estimates of the thermal conductivity", "method": {"name": "Christoffel's equation for sound, starting from the crystal as relaxed in PBE", "program": "dft", "run_in": "PBE", "by_quantity": ["Debye temperature, longitudinal speed of sound, transverse speed of sound: PBE, from the elastic constants"], "in_general": "The elastic constants, from strained cells in the ground state's own method, give the speeds and the Debye temperature. Cahill's model gives the conductivity of a glass, and Slack's formula a rough one for the crystal, with no scattering calculated and the anharmonicity guessed from Poisson's ratio. In our test on 51 measured crystals, with r²SCAN's elastic constants, Slack's was typically off by a factor of 2.6, either way. The ground state's own program gives the stresses. Our own scripts fit the elastic constants to them, and apply the published formulas."}, "structure": {"cell": {"a": 2.754, "c": 4.346}, "sites": [["Os", "2c", "1/3", "2/3", 0.25]], "relaxed_in": "PBE", "starting_structure": "a measured one from the Crystallography Open Database"}, "values": {"longitudinal_sound_speed_of_a_polycrystal_in_km/s": 5.82, "shear_sound_speed_of_a_polycrystal_in_km/s": 3.44, "Debye_mean_of_the_sound_speeds_in_km/s": 3.81, "highest_sound_speed_in_any_direction_in_km/s": 6.1, "lowest_sound_speed_in_any_direction_in_km/s": 3.4, "acoustic_impedance_of_a_polycrystal_in_MRayl": 128.8, "Debye_temperature_from_the_elastic_constants_in_K": 467, "least_lattice_thermal_conductivity_at_300_K_by_Cahill's_model_in_W/(m_K)": 1.04, "lattice_thermal_conductivity_at_300_K_by_Slack's_formula_in_W/(m_K)": null}, "notes_on_the_results": {"notes": ["Sound, from the elastic constants by the DFT code's PBE: in a polycrystal 5.82 km/s lengthwise and 3.44 in shear, from a bulk modulus of 400 GPa, a shear modulus of 262 GPa and a density of 22.13 g/cm³. Its acoustic impedance is 128.8 MRayl.", "The three waves' speeds in km/s are 5.76, 3.40 and 3.40 along a; 6.10, 3.40 and 3.40 along c. Over all directions they range from 3.40 to 6.10.", "Debye temperature: 467 K, from a mean speed of 3.81 km/s, which is over the single crystal's directions and weights the slowest waves most.", "Cahill's model gives 1.04 W/(m K) at 300 K for the conductivity that its lattice would have as a glass, which is roughly the least that it could have.", "In PBE it is a metal, whose electrons carry and scatter heat, so Slack's estimate is left out."]}, "run_times": {"this_calculation": ["PBE relaxation in a fixed cell for the elastic constants, 2 runs (2 atoms, 17,100 k-points, 1 step): 9 to 11 s each on 4 vCPUs (Intel Xeon).", "PBE relaxation in a fixed cell for the elastic constants, 2 runs (2 atoms, 17,100 k-points, 3 steps): 15 to 41 s each on 16 vCPUs.", "Together these used 16 vCPU-minutes."]}}